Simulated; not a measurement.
{"formula": "Mg14NiMnO16", "space_group": "P4/mmm", "property": "effective masses", "method": {"name": "r²SCAN+U without spin–orbit coupling or phonons, as the bare bands' conductivity masses, averaged over each edge's carriers at 300 K", "program": "The DFT code and BoltzTraP2 26.3.1"}, "notes": ["A carrier's mass is the harmonic mean over directions.", "The distance to the next band is the least at one k-point, among the states within 0.1 eV of the edge.", "The moments are held in their order, which a real crystal may have lost at 300 K. Another order, even of nearly the same energy, can halve or double a heavy mass.", "Values are capped at 50 mₑ. A heavier mass is only rough, and the interpolation's noise can make it far too light.", "The calculated cell is nearly 32 copies of a smaller one. That folds the bands, so the next band can be the same one, brought from another wavevector.", "These masses can depend strongly on the U, and with the same U two codes differed by a quarter in one of our tests. Real carriers in such a crystal may hop as small polarons, which are left out.", "The remaining notes are on the crystal's structure and ground state.", "In our tests on oxides, the gap in r²SCAN with a U missed measured ones by 0.5 eV on average, and was about as often too wide as too narrow.", "r²SCAN+U can choose the wrong magnetic order, or give one to a crystal that really has none."], "caution": "Some of these results are doubtful; see the notes after them.", "structure": {"cell": {"a": 8.443, "c": 4.223}, "sites": [["Mg", "2e", 0, 0.5, 0.5], ["Mg", "4k", 0.2483, 0.2483, 0.5], ["Mg", "4l", 0.2487, 0, 0], ["Mg", "4n", 0.2476, 0.5, 0], ["Ni", "1b", 0, 0, 0.5], ["Mn", "1d", 0.5, 0.5, 0.5], ["O", "1a", 0, 0, 0], ["O", "1c", 0.5, 0.5, 0], ["O", "2f", 0, 0.5, 0], ["O", "4j", 0.2499, 0.2499, 0], ["O", "4m", 0.2499, 0, 0.5], ["O", "4o", 0.2423, 0.5, 0.5]], "relaxed_in": "r²SCAN+U (U = 2.4 eV on Ni and 1.7 eV on Mn)", "starting_structure": "a calculated one from the Materials Project"}, "values": {"electron_mass_mₑ": "over 50", "electron_masses_by_direction_mₑ": {"in the ab plane": "over 50", "along c": 48}, "electron_density_of_states_mass_mₑ": 14, "effective_density_of_conduction_states_at_300_K_per_cm3": 1.3e+21, "distance_to_the_next_conduction_band_of_its_spin_eV": 0.05, "hole_mass_mₑ": 3.0, "hole_masses_by_direction_mₑ": {"in the ab plane": 30, "along c": 1.1}, "hole_density_of_states_mass_mₑ": 5.3, "effective_density_of_valence_states_at_300_K_per_cm3": 3e+20, "distance_to_the_next_valence_band_of_its_spin_eV": 0.14}, "ground_state": {"method": "r²SCAN+U", "program": "dft", "energy_above_hull_meV_per_atom": 9, "magnetic_order": "antiferromagnetic"}, "notes_on_the_results": {"notes": ["Electrons: 170 mₑ in the ab plane and 47.8 along c, with a harmonic mean of 92. Their density-of-states mass, with all bands and valleys, is 14.0 mₑ. At the edge's own wavevector, the next band of its spin lies 0.10 eV higher. Among the states within 0.1 eV of the edge, that vertical distance falls to about 0.05 eV.", "The remaining notes are on the crystal's structure and ground state.", "The lowest calculated mixture of competing phases rests on the fitted energy of Ni, with which that metal's compounds are usually off by 0.1 eV for each of its atoms, and seldom by over 0.3. Alloys and other metal-rich compounds of Ni are left out in r²SCAN+U, and one of them might lower the mixture."], "on_the_method": {"known_error": "We have no test on magnets or on bands as narrow as its electrons' and holes', whose masses depend strongly on the functional and the U, and whose real carriers often hop as small polarons."}}, "run_times": {"this_property": ["r²SCAN+U single point with band energies, 7 runs (64 atoms, 5×5×5 k-mesh, spin-polarised): from 51 s (bands at 18 k-points) to 3.6 min (bands at 160 k-points) on 16 vCPUs (AMD EPYC), summing to 20 min.", "BoltzTraP2, band interpolation and Boltzmann transport (64 atoms, 8 bands, 227 irreducible k-points): 3 s on 4 vCPUs (Intel Xeon).", "Together these used 5.3 vCPU-hours."]}}